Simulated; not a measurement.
{"formula": "CsCr3O8", "space_group": "Pnma", "property": "band gap", "method": {"name": "HSE06, without phonons or spin–orbit coupling", "program": "dft", "known_error": "In our tests on 44 magnetic insulators of 3d metals, HSE06 missed the measured gap, mostly an edge of absorption, by 0.7 eV on average, and was usually too wide."}, "notes": ["Whether the gap is direct is judged in the zone of the magnetic cell, which is twice as large as the crystal's primitive cell and folds its bands.", "Excitations within a partly filled d shell can absorb light far below this gap.", "The remaining notes are on the crystal's structure and ground state.", "A real form can lie above another if it is made at high pressure or temperature. DFT can also misrank two forms, as r²SCAN puts rutile above anatase, and hcp Co above bcc.", "r²SCAN+U can choose the wrong magnetic order, or give one to a crystal that really has none."], "values": {"band_gap_eV": 3.11, "gap_type": "direct", "least_direct_gap_eV": 3.11, "sizes_of_the_largest_moments_within_atomic_spheres_μB": {"Cr": 2.37}}, "structure": {"cell": {"a": 16.205, "b": 5.493, "c": 8.339}, "sites": [["Cs", "4c", 0.22, 0.25, 0.0115], ["Cr", "4c", 0.1083, 0.25, 0.5447], ["Cr", "4c", 0.4193, 0.25, 0.634], ["Cr", "4c", 0.4554, 0.25, 0.2398], ["O", "4c", 0.0165, 0.25, 0.4621], ["O", "4c", 0.1795, 0.25, 0.4131], ["O", "4c", 0.3344, 0.25, 0.7308], ["O", "4c", 0.3934, 0.25, 0.4401], ["O", "8d", 0.0279, -0.0021, 0.1758], ["O", "8d", 0.1198, 0.0008, 0.6581]], "relaxed_in": "r²SCAN+U (U = 1 eV on Cr)", "starting_structure": "a measured one from the Crystallography Open Database"}, "ground_state": {"method": "r²SCAN+U", "program": "dft", "energy_above_hull_meV_per_atom": 6, "band_gap_eV": 1.88, "magnetic_order": "antiferromagnetic"}, "notes_on_the_results": {"notes": ["The remaining notes are on the crystal's structure and ground state.", "The crystal lies 6 meV per atom above another structure of this formula, one built by analogy with a form of RbCr₃O₈, in space group C2/m."]}, "run_times": {"this_property": ["HSE06 single point with band energies (96 atoms, 3 k-points, bands at 2 k-points, spin-polarised): 3.6 min on 32 vCPUs (Intel Xeon)."]}}